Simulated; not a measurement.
{"formula": "Nd2CuO4", "space_group": "I4/mmm", "property": "the optical frequencies, with the atoms that move in each", "method": {"name": "lattice dynamics at Γ, starting from the crystal as relaxed in r²SCANh", "program": "our DFT code", "run_in": "r²SCANh", "as_run": ["Our DFT code calculated the vibrations at Γ from displacements in r²SCANh, for the relaxed crystal, in its magnetic order and averaged over that order's domains. The force constants come from a coarser k-mesh than usual, on which soft polar vibrations come out too soft."], "in_general": "The harmonic frequencies at the zone centre of the primitive cell are calculated in the ground state's own method and magnetic order, for a metal or an insulator. They leave out the longitudinal shift, anharmonicity and the rest of the zone, so they can't show that a crystal is stable. Against 15 or more crystals' measurements, r²SCAN's and HSE06's highest frequency was typically 2 or 3% off, more if soft. Our DFT code gives the force constants, or VASP the forces on displaced atoms, from which our own scripts take them. The scripts impose the crystal's symmetry and the acoustic sum rule, and find the modes.", "caveats": ["Our PAW files hold the 4f electrons of Nd in the core, as those of a trivalent ion, so its 4f moments and levels are left out unless a method treats that shell by name."]}, "notes": ["Our DFT code calculated the vibrations at Γ from displacements in r²SCANh, for the relaxed crystal, in its magnetic order and averaged over that order's domains. The force constants come from a coarser k-mesh than usual, on which soft polar vibrations come out too soft."], "values": {"lowest_optical_vibration_at_Γ_in_cm⁻¹": 126, "highest_vibration_at_Γ_without_the_longitudinal_shift_in_cm⁻¹": 522}, "structure": {"cell": {"a": 3.944, "c": 12.234}, "sites": [["Nd", "4e", 0, 0, 0.3512], ["Cu", "2a", 0, 0, 0], ["O", "4c", 0, 0.5, 0], ["O", "4d", 0, 0.5, 0.25]], "relaxed_in": "r²SCANh", "starting_structure": "a measured one from the Crystallography Open Database"}, "notes_on_the_results": {"notes": ["Optical vibrations at Γ in cm⁻¹, each with the element that has the largest share of its kinetic energy: 126 (×2, 53% Cu), 126 (×2, 99% Nd), 139 (74% Cu), 234 (100% Nd), 281 (83% O), 282 (100% O), 302 (×2, 80% O), 350 (100% O), 368 (×2, 88% O), 497 (×2, 91% O), 518 (×2, 99% O), 522 (97% O). In a polar crystal these are the transverse frequencies.", "Each element's frequency in cm⁻¹, if one of its atoms moved in every primitive cell, all in step, with the other atoms held, as a root mean square over sites and directions: Nd 151, Cu 210 and O 399. That leaves out the forces between an atom and its own copies, the nearest 3.9 Å away, so an atom that moved alone could be far faster. The root mean square of all the frequencies at Γ, with the three acoustic ones as zero, is 322 cm⁻¹."]}, "run_times": {"this_calculation": ["Our DFT code, r²SCANh finite-difference Γ-point phonons with their ground state (14 atoms, 3×3×3 k-mesh, spin-polarised): 27 min on 16 vCPUs (Intel Xeon)."]}}